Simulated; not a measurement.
{"formula": "Pd8PtAs2", "space_group": "C2/m", "property": "plasma frequency and Fermi velocity", "method": {"name": "r²SCAN", "program": "The DFT code and BoltzTraP2 26.3.1", "known_error": "In our tests on 28 metals, its plasma frequencies missed the measured ones by 13% in the median and were mostly too high, most of all in the magnets Fe and FeSn, at 1.7 and 2.6 times the measured."}, "notes": ["BoltzTraP2 interpolated the bands from 7082 irreducible k-points. The sums over the Fermi surface are at 300 K, without spin–orbit coupling. The plasma frequency is Drude's, unscreened. All electrons are taken to have one mean free path λ, which isn't calculated. Correlations that make electrons heavier are left out."], "values": {"plasma_frequency_eV": 3.34, "rms_fermi_velocity_1e5_m_per_s": 3.34, "resistivity_times_mean_free_path_1e-16_ohm_m2": 15.9, "lowest_plasma_frequency_eV": 2.9, "highest_plasma_frequency_eV": 3.55, "resistivity_times_mean_free_path_along_best_axis_1e-16_ohm_m2": 14.4, "resistivity_times_mean_free_path_along_worst_axis_1e-16_ohm_m2": 18.7}, "structure": {"cell": {"a": 14.139, "b": 4.058, "c": 6.418, "beta": 114}, "sites": [["Pd", "4i", 0.0983, 0, 0.4716], ["Pd", "4i", 0.178, 0, 0.9455], ["Pd", "4i", 0.336, 0, 0.7522], ["Pd", "4i", 0.4615, 0, 0.2516], ["Pt", "2a", 0, 0, 0], ["As", "4i", 0.3067, 0, 0.3315]], "relaxed_in": "r²SCAN", "starting_structure": "a calculated one from the Alexandria database"}, "ground_state": {"method": "r²SCAN", "program": "dft", "energy_above_hull_meV_per_atom": 52, "magnetic_order": "none"}, "notes_on_the_results": {"notes": ["The plasma frequency is 3.55 eV along b, 3.53 at 22° from [101] and 2.90 at 22° from [10−1], with a root mean square of 3.34. On their own k-mesh, these sums have 0.58 states per eV and atom at the Fermi level.", "The resistivity times λ is 14.4 × 10⁻¹⁶ Ω m² along b, 15.3 at 17° from the normal to the bc plane and 18.7 at 17° from c, with a harmonic mean of 15.9."]}, "run_times": {"this_property": ["r²SCAN single point with band energies, 18 runs (11 atoms, 288 k-points): from 12 s (bands at 352 k-points) to 86 s (bands at 885 k-points) on 16 vCPUs, summing to 9.3 min.", "BoltzTraP2, band interpolation and Boltzmann transport, 4 runs (11 atoms, 6 bands): from 3 s (121 irreducible k-points) to 32 s (2,576 irreducible k-points) on 4 vCPUs (AMD EPYC), summing to 46 s.", "BoltzTraP2, band interpolation and Boltzmann transport (11 atoms, 6 bands, 7,082 irreducible k-points): 2.1 min on 32 vCPUs (AMD EPYC).", "Together these used 3.7 vCPU-hours."]}}